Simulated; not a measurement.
{"formula": "AgMg2GeSe4", "space_group": "I-42m", "property": "band gap", "method": {"name": "HSE06, without phonons or spin–orbit coupling", "program": "dft", "known_error": "In our tests HSE06 left no gap in two magnets that are measured to have one of about 1 eV or more."}, "notes": ["The calculation keeps the crystal's symmetry, so it could miss a gap that needs orbitals or charges to order, or atoms to pair."], "caution": "The crystal's structure or ground state is in some doubt; see the notes after the results.", "values": {"band_gap_eV": 0.0, "sizes_of_the_largest_moments_within_atomic_spheres_μB": {"Ge": 0.15, "Se": 0.11}}, "structure": {"cell": {"a": 6.056, "c": 11.479}, "sites": [["Ag", "2a", 0, 0, 0], ["Mg", "4d", 0, 0.5, 0.25], ["Ge", "2b", 0, 0, 0.5], ["Se", "8i", 0.2427, 0.2427, 0.3741]], "relaxed_in": "r²SCAN+rVV10", "starting_structure": "a calculated one from the Alexandria database"}, "ground_state": {"method": "r²SCAN+rVV10", "program": "dft", "energy_above_hull_meV_per_atom": 138, "band_gap_eV": 0.0, "magnetic_order": "ferromagnetic", "kind_of_order_is_decided_in_this_method": false}, "notes_on_the_results": {"notes": ["It isn't counted as a half-metal in HSE06: the majority spin has a gap of 1.44 eV, but the Fermi level lies at or beyond its lower edge.", "The remaining notes are on the crystal's structure and ground state.", "The magnetic order is undecided, since the lowest states are too close to rank with confidence. DFT often gives a metal weak moments that the real one lacks, so this one's may not be real."]}, "run_times": {"this_property": ["HSE06 single point with band energies (8 atoms, 75 k-points, bands at 6 k-points, spin-polarised): 51 s on 16 vCPUs (AMD EPYC).", "PBEsol+U single point (8 atoms, 16 k-points, spin-polarised): 6 s on 4 vCPUs (AMD EPYC).", "HSE06 single point (8 atoms, 75 k-points, spin-polarised): 72 s on 16 vCPUs (AMD EPYC).", "Together these used 33 vCPU-minutes."]}}